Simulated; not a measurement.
{"formula": "La3Ni2In3", "space_group": "C2/m", "property": "relaxed structure and formation energy", "method": {"name": "r²SCAN", "program": "dft", "known_error": "On alloys and other crystals with few anions or none in our tests, it missed measured formation enthalpies by 0.05 eV per atom and volumes by 1.5% on average. Its competing phases and elements may have used one too. Put on one zero, their energies agreed within 0.13 meV per atom in nine of ten, but about one magnetic run in fifty ended in another state."}, "notes": ["A learned potential took the relaxation's first steps, and DFT finished it. No distortion of lower symmetry was looked for, except any that an order of spins or orbitals brings, so the crystal may be unstable against one.", "The hull is built from a list of measured and predicted phases of these elements, in the same method. Most of those were relaxed by a learned potential and then loosely by DFT, which in a few left the potential's cell as it was.", "In our tests the cohesive energies of 22 transition metals missed by 0.4 eV per atom on average, and a compound carries its elements' errors in proportion.", "The states at the Fermi level are averaged over about 0.1 eV.", "A label such as La1 counts that element's sites, in the structure's order.", "The formation energy is relative to double hcp La, ferromagnetic fcc Ni and tetragonal In.", "Our list of phases has no other structure of this formula, so none was compared."], "structure": {"cell": {"a": 17.161, "b": 4.58, "c": 5.173, "beta": 100.49}, "sites": [["La", "2a", 0, 0, 0], ["La", "4i", 0.1645, 0, 0.5878], ["Ni", "4i", 0.2195, 0, 0.0979], ["In", "2d", 0, 0.5, 0.5], ["In", "4i", 0.3579, 0, 0.9293]], "relaxed_in": "r²SCAN", "before_relaxation": {"source": "a calculated one from the Open Quantum Materials Database", "space_group": "C2/m", "cell": {"a": 17.122, "b": 4.599, "c": 5.181, "beta": 100.79}, "sites": [["La", "2a", 0, 0, 0], ["La", "4i", 0.1641, 0, 0.585], ["Ni", "4i", 0.2202, 0, 0.1047], ["In", "2d", 0, 0.5, 0.5], ["In", "4i", 0.3593, 0, 0.933]]}}, "values": {"formation_energy_eV_per_atom": -0.55, "energy_above_hull_meV_per_atom": 23, "cohesive_energy_eV_per_atom": 4.09, "band_gap_eV": 0.0, "states_at_fermi_level_per_eV_per_atom": 0.61, "unenhanced_sommerfeld_coefficient_mJ_per_K2_per_mol_of_atoms": 1.44, "density_g_per_cm3": 7.3, "volume_Å3_per_atom": 24.99, "magnetic_order": "none", "dimensions_of_bonding": 3, "is_polar": false, "nearest_neighbours_Å": {"La–Ni": 2.64, "Ni–In": 2.64, "La–In": 3.32}, "neighbours": {"La1": "8 In (4 at 3.32 and 4 at 3.45 Å), 2 Ni at 3.71 Å and 4 La (2 at 3.75 and 2 at 3.83 Å)", "La2": "4 Ni (1 at 2.64, 1 at 2.86 and 2 at 3.27 Å, the nearest two 140° apart), 7 In (3 at 3.46, 2 at 3.49 and 2 at 3.60 Å) and 4 La (1 at 3.75, 1 at 3.83 and 2 at 3.96 Å)", "Ni": "5 La (2 at 2.64 to 2.86, 2 at 3.27 and 1 at 3.71 Å), 3 In (2 at 2.64 and 1 at 2.67 Å) and 2 Ni at 2.78 Å", "In1": "8 La (4 at 3.45 and 4 at 3.60 Å) and 4 In (2 at 3.47 and 2 at 3.59 Å) [cuboctahedron]", "In2": "3 Ni (2 at 2.64 and 1 at 2.67 Å), 7 La (2 at 3.32, 3 at 3.46 and 2 at 3.49 Å) and 2 In at 3.47 and 3.59 Å"}, "lowest_mixture_of_other_formulas": [{"formula": "LaNiIn", "space_group": "C2/m", "share_of_atoms": 0.75, "formation_energy_eV_per_atom": -0.543, "structure_is_from": "OQMD"}, {"formula": "LaIn", "space_group": "I4/mmm", "share_of_atoms": 0.25, "formation_energy_eV_per_atom": -0.66, "structure_is_from": "our own calculations"}], "energy_above_that_mixture_meV_per_atom": 23}, "notes_on_the_results": {"notes": ["The relaxed crystal is itself among the listed phases, one from OQMD.", "No lower state came from starting with parallel or opposed spins."]}, "run_times": {"relaxation_and_ground_state": ["The learned potential PET-OMat, first guess at the structure, which DFT may not use (8 atoms): 9 s on 4 vCPUs (Intel Xeon).", "r²SCAN single point, 5 runs (8 atoms): from 12 s (196 k-points, light settings) to 30 s (60 k-points, spin-polarised) on 4 vCPUs (AMD EPYC), summing to 90 s.", "r²SCAN single point, 9 runs: from 11 s (8 atoms, 189 k-points, spin-polarised, light settings) to 20 s (16 atoms, 98 k-points, spin-polarised, light settings) on 16 vCPUs (AMD EPYC), summing to 2.3 min.", "r²SCAN relaxation (8 atoms, 196 k-points, 6 steps): 17 s on 16 vCPUs (AMD EPYC).", "r²SCAN single point with band energies (8 atoms, 243 k-points, bands at 311 k-points): 16 s on 16 vCPUs (AMD EPYC).", "Together these used 52 vCPU-minutes."]}}